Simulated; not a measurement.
{"formula": "SrGeTeO6", "space_group": "P312", "property": "dielectric response", "method": {"name": "r²SCAN perturbation theory, at 0 K", "program": "dft", "known_error": "In our tests against measurements, in r²SCAN, electronic permittivities of main-group and closed-shell compounds were typically 4% too high (65 crystals), and static ones under 20 were 4% off (85, mostly measured at room temperature)."}, "notes": ["The indices and the reflectance, at normal incidence, hold well below the gap and above the vibrations, and the polarisability is by Clausius and Mossotti's relation. A single permittivity is a mean over directions, and the single index and the reflectance follow from the mean electronic permittivity. The principal indices are listed lowest first, and the birefringence is their spread.", "Tensors have x along a and y in the plane of a and b, and a Born tensor is that of the atom at its site's listed position, with a row for each direction of the field.", "The listed frequencies are harmonic, at Γ and transverse, with each degenerate set given once. Stability away from Γ wasn't calculated.", "The static permittivity is for a cell that keeps its shape, so it leaves out any part from a piezoelectric strain.", "The values leave out spin–orbit coupling.", "The remaining notes are on the crystal's structure and ground state.", "The gap in r²SCAN is typically 20 to 30% too narrow, by our tests."], "values": {"static_permittivity": 9.04, "electronic_permittivity": 3.22, "ionic_permittivity": 5.81, "refractive_index": 1.79, "principal_refractive_indices": [1.69, 1.845, 1.845], "birefringence": 0.155, "reflectance_below_the_gap": 0.081, "electronic_polarisability_Å3_per_formula_unit": 12.3, "static_permittivity_tensor": [[10.1, 0, 0], [0, 10.1, 0], [0, 0, 6.87]], "electronic_permittivity_tensor": [[3.4, 0, 0], [0, 3.4, 0], [0, 0, 2.86]], "born_charges_e": [{"site": "Sr", "mean": 2.67, "tensor": [[2.39, 0, 0], [0, 2.39, 0], [0, 0, 3.22]]}, {"site": "Ge", "mean": 3.72, "tensor": [[4.42, 0, 0], [0, 4.42, 0], [0, 0, 2.31]]}, {"site": "Te", "mean": 4.61, "tensor": [[5.25, 0, 0], [0, 5.25, 0], [0, 0, 3.32]]}, {"site": "O", "mean": -1.83, "tensor": [[-2.24, -0.36, -0.18], [-0.32, -1.78, 0.29], [-0.25, 0.33, -1.48]]}], "infrared_active_frequencies_cm-1": [126, 153, 176, 234, 298, 321, 352, 459, 527, 569, 598, 662, 712], "permittivity_that_each_adds": [1.41, 0.96, 0.0, 0.0, 0.02, 1.55, 0.07, 0.33, 1.07, 0.19, 0.0, 0.16, 0.04], "other_optical_frequencies_cm-1": [326, 658, 715], "highest_polar_longitudinal_frequency_cm-1": 741}, "structure": {"cell": {"a": 5.079, "c": 5.44}, "sites": [["Sr", "1a", 0, 0, 0], ["Ge", "1d", "1/3", "2/3", 0.5], ["Te", "1f", "2/3", "1/3", 0.5], ["O", "6l", 0.004, 0.3823, 0.6977]], "relaxed_in": "r²SCAN", "starting_structure": "a measured one from the Crystallography Open Database"}, "ground_state": {"method": "r²SCAN", "program": "dft", "energy_above_hull_meV_per_atom": 0, "magnetic_order": "none"}, "notes_on_the_results": {"notes": ["Of the 5.81 that the ions add to the mean permittivity, 1.55 comes from the vibration at 321 cm⁻¹ (kinetic energy 82% O and 11% Ge), 1.41 from that at 126 cm⁻¹ (77% Sr) and 1.07 from that at 527 cm⁻¹ (89% O). The polar vibrations' mean frequency, weighted by what each adds and taken over inverse squares, is 196 cm⁻¹.", "The lowest optical vibration's kinetic energy is 77% Sr, and the highest one's 100% O."]}, "run_times": {"this_property": ["r²SCAN DFPT Γ-point phonons, permittivity and Born charges with their ground state (9 atoms, 81 k-points, 160-point k-mesh for the field's response in a reduced basis): 4.3 min on 16 vCPUs (Intel Xeon)."]}}